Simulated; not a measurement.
{"step": "Hf(NH3)F4* → Hf(NH3)F3* + F*", "face": "HfN(100)", "about": "Part of a network of reactions for the thermal atomic layer deposition of HfN on itself. The slab was cut from the crystal at rev-vdW-DF2's lattice (a = 4.529 Å), and is 6.9 Å thick, with its lowest 50% of atoms held and Hf and N outermost. In rev-vdW-DF2 it had the lowest surface energy of 6 endings with the film's own formula, of 6 low-index faces that aren't polar, each in its smallest cell. In rev-vdW-DF2's tests of this slab with Cl, CO and an adatom, a finer k-mesh than the energies' moved an energy of adsorption by up to 0.02 eV (1.1%), a wider cell (where the site was the same) by 0.01 eV (0.6%), and more held layers by 0.07 eV (3.0%), where the percentages are of those energies' mean size. Its low work function can bring the program's warning of density in the vacuum, but 7.5 Å more vacuum moved the energies of NH₃, NH₂ and Br by at most 0.001 eV (0.1% of their binding). Vibrations are taken on a rigid slab, so by the reduced mass the stretch of a bond to one of its N, other than H's, can be a quarter or more too low.", "method": "Plane-wave PAW DFT in our DFT code. rev-vdW-DF2 made the structures and vibrations, from starts that learned potentials proposed, and r²SCAN+rVV10, optB88-vdW and RPBE are single points on those structures. optB88-vdW is close kin to rev-vdW-DF2, so their agreement shows little, and RPBE has no dispersion, so it binds large fragments too weakly. A star marks what is adsorbed. Each fragment is alone in its cell on a clean face, where a film that grows is crowded and rough. Energies are electronic, with no zero-point energy unless they say so. The slab is Hf40N40, with its lowest 40 atoms held, in a cell of 1.03 nm² by 25 Å, with a dipole correction. Its k-mesh is 2×2 shifted for structures and 3×3 for energies, which are extrapolated from a Gaussian smearing of 0.2 eV. Each energy had a search for lower electronic states. rev-vdW-DF2's also tested for a magnet, and the other methods have spin only where it found one. Wavenumbers are with the slab held still, so by the reduced mass the stretch of a bond to one of its atoms is too low, by up to about half where that atom is much the lighter. Reactants and products are each at their lowest found, and apart, from runs that aren't among those timed here. Atoms count as bonded within 1.22 times the sum of their covalent radii plus 0.1 Å, and hollows of different stacking aren't told apart.", "search": "The learned potential PET-MAD began 18 scans and 40 guesses with the bonds half made, and refined the lowest, which it also tried at 24 other places. Another learned potential climbed from 32 copies of the lowest tops. DFT tried 1 of the lowest paths, and a lower one may exist. Moves between sites and conformers are taken to be faster than the step. One calculator jumped between all these structures, which is the likely cause of any warning on its trajectory's energy.", "known_errors": ["Against 15 barriers of small molecules on Ru, Rh, Ir and NiAl, derived from measurements (three are those of functionals that match molecular beams, one of them RPBE), the mean absolute error was 0.41 eV (46% of the mean size) in rev-vdW-DF2, 0.50 (55%) in r²SCAN+rVV10, 0.35 (39%) in optB88-vdW and 0.16 (18%) in RPBE. On average rev-vdW-DF2 put the 7 from the gas 0.56 eV (77%) too low, the 5 splittings on the surface 0.29 eV (31%) too low and the 3 recombinations 0.28 eV (22%) too high. In rev-vdW-DF2, 29 differences between them of over 0.2 eV (0.87 on average) were 58% off, and 86% had the right sign. So rev-vdW-DF2 missed our pass mark (0.2 eV and 25%, with differences under 50% off and 85% right in sign). RPBE met it. Trends between faces are barely tested. No measured case had a halogen, a precursor or a large ligand, or was on Mo or a silicide.", "In all 26 whole reactions that were checked against tabulated enthalpies (of metal halides, carbonyls and RuO₄), all four methods put the way from the gaseous precursor to the film too far uphill, by a mean 1.6 to 1.9 eV a molecule (47% to 57% of the mean size). Their spread doesn't show this error, and how it's shared among the steps is unknown.", "A random 162 steps were searched again on PET-MAD alone, about three times as hard and from another seed. In rev-vdW-DF2 its top was over 0.1 eV lower (about 14% of a typical barrier) in 24, and that much higher in 11. Only 10 of the lower ones were converged saddles that lead to the products, and those were at most 0.5 eV lower.", "As a test of the program alone, VASP made r²SCAN+rVV10 single points on the same structures for 1099 steps of smaller fragments without spin. Its barriers differed from our DFT code's by a mean 0.004 eV (0.6% of their mean size), and by at most 0.03."], "outcome": "The top is a saddle that was converged on DFT's forces, with a negative curvature along its mode. DFT relaxations from its two sides gave the structures before and after it. Those could stop at 0.05 eV/Å, so either may be a shelf and no true minimum.", "top_above_the_reactants_eV": {"rev-vdW-DF2": 1.22, "r²SCAN+rVV10": 1.24, "optB88-vdW": 1.19, "RPBE": 1.25, "range": "0.06 eV, 5% of their mean size (0.05 eV without RPBE)"}, "reaction_energy_eV": {"rev-vdW-DF2": 0.64, "r²SCAN+rVV10": 0.58, "optB88-vdW": 0.59, "RPBE": 0.47, "range": "0.17 eV, 30% of their mean size (0.06 eV without RPBE)", "signs": "agree"}, "rates": {"about": "By transition-state theory, at kT/h over the highest in free energy of the top and the two sides, with no tunnelling, diffusion or count of equivalent paths. Where two fragments meet, a constant is per site, and is to be multiplied by both coverages. The adsorbate's atoms vibrate harmonically on a rigid slab, with imaginary modes and those under 50 cm⁻¹ raised to that, which understates the entropy of what is loosely bound.", "°C": [200, 300, 400], "forward": {"rev-vdW-DF2_zero_point_change_to_the_top_eV": -0.02, "rev-vdW-DF2_prefactor_over_the_top_at_300_°C_per_s": "2.3e+11", "log10_rate_constant_per_s": {"rev-vdW-DF2": [-1.4, 0.8, 2.4], "r²SCAN+rVV10": [-1.6, 0.6, 2.2], "optB88-vdW": [-1.1, 1.0, 2.6], "RPBE": [-1.8, 0.5, 2.1], "range": [0.7, 0.5, 0.5], "range_without_RPBE": [0.5, 0.4, 0.4]}}, "backward": {"rev-vdW-DF2_zero_point_change_to_the_top_eV": 0.03, "rev-vdW-DF2_prefactor_over_the_top_at_300_°C_per_s": "4.8e+11", "log10_rate_constant_per_s": {"rev-vdW-DF2": [5.3, 6.4, 7.1], "r²SCAN+rVV10": [4.4, 5.6, 6.5], "optB88-vdW": [5.0, 6.2, 7.0], "RPBE": [3.1, 4.6, 5.6], "range": [2.2, 1.8, 1.5], "range_without_RPBE": [0.9, 0.8, 0.6]}}}, "in_rev-vdW-DF2": {"apart": {"Hf(NH3)F4*": "Hf to 4 Hf and 1 N; F to 1 Hf (×4)", "Hf(NH3)F3*": "Hf to 4 Hf and 1 N; F to 1 Hf (×3)", "F*": "F to 1 Hf"}, "along_the_path": {"before": {"eV_against_the_top_on_the_structures_mesh": -1.21, "parting_Hf1–F4_Å": 2.07, "bonded": "Hf to 4 Hf and 1 N; F to 1 Hf (×4)"}, "top": {"eV_against_the_top_on_the_structures_mesh": 0.0, "parting_Hf1–F4_Å": 3.3, "bonded": "Hf to 4 Hf and 1 N; F to 1 Hf (×4)"}, "after": {"eV_against_the_top_on_the_structures_mesh": -0.7, "parting_Hf1–F4_Å": 4.55, "bonded": "Hf to 4 Hf and 1 N; F to 1 Hf (×4)"}}, "at_the_top": {"bonds_to_the_slab_Å": {"Hf1–N(s)": [2.13], "Hf1–Hf(s)": [3.08, 3.18, 3.19, 3.26], "F2–Hf(s)": [2.29], "F3–Hf(s)": [2.29], "F4–Hf(s)": [2.21], "F5–Hf(s)": [2.16]}, "own_bonds_Å": {"Hf1–F2": 2.06, "Hf1–F3": 2.06, "Hf1–F5": 2.11, "Hf1–N6": 2.29, "N6–H7": 1.06, "N6–H8": 1.02, "N6–H9": 1.02}, "bader_charge_e": -1.08, "bader_charges_e": {"Hf1": 2.03, "F2": -0.79, "F3": -0.78, "F4": -0.82, "F5": -0.78, "N6": -1.18, "H7": 0.5, "H8": 0.38, "H9": 0.37}, "work_function_eV": {"clean": 2.87, "with_it": 2.3}, "d_band_centre_of_the_bonded_atoms_when_clean_eV": 1.44, "largest_move_of_a_slab_atom_Å": 0.24, "wavenumbers_cm-1": "47i 61 76 83 134 148 152 163 180 225 253 266 285 315 319 368 390 430 437 580 671 1227 1558 1604 2800 3367 3447", "structure_Å": "Hf1 0.00 0.00 2.13; F2 -0.83 -1.89 2.23; F3 0.98 1.81 2.22; F4 -2.49 2.16 1.94; F5 1.89 -0.94 2.07; N6 -1.37 0.73 3.82; H7 -1.94 1.41 3.25; H8 -2.00 0.03 4.22; H9 -0.92 1.23 4.59; Hf(s) 1.09 2.06 -0.06; Hf(s) 2.14 -1.08 -0.07; Hf(s) -2.03 1.06 0.07; Hf(s) -1.00 -2.09 -0.05; N(s) 0.10 -0.04 0.00"}}, "run_times": ["a search for a fragment's poses with the learned potential PET-MAD (89 atoms): 747 s on 16 vCPUs (Intel Xeon).", "a search for a step's saddles with the learned potential PET-MAD (89 atoms): 1,419 s on 16 vCPUs (Intel Xeon).", "rev-vdW-DF2 search for a saddle and its ends in our DFT code, with the learned potential PET-MAD choosing the steps (89 atoms): 2,335 s on 16 vCPUs (Intel Xeon).", "rev-vdW-DF2 relaxation of a slab in our DFT code (80 atoms): 41 s on 16 vCPUs (AMD EPYC).", "rev-vdW-DF2 single point on a slab in our DFT code, with a search for lower electronic states, 3 runs (80 to 89 atoms): 50 to 719 s each on 16 vCPUs (AMD EPYC, Intel Xeon).", "r²SCAN+rVV10 single point on a slab in our DFT code, with a search for lower electronic states, 2 runs (80 to 89 atoms): 185 to 220 s each on 16 vCPUs (AMD EPYC).", "optB88-vdW single point on a slab in our DFT code, with a search for lower electronic states, 2 runs (80 to 89 atoms): 62 to 68 s each on 16 vCPUs (AMD EPYC).", "RPBE single point on a slab in our DFT code, with a search for lower electronic states, 2 runs (80 to 89 atoms): 60 to 117 s each on 16 vCPUs (AMD EPYC, Intel Xeon).", "searches for saddles and their ends with a learned potential, and not DFT (89 atoms): 23 s on one shared H100.", "rev-vdW-DF2 force constants of an adsorbate by finite differences in our DFT code, 2 runs (89 atoms): 554 to 882 s each on 16 vCPUs (AMD EPYC, Intel Xeon)."]}